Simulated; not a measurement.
{"material": "amorphous SiO₂/largely crystalline HfO₂ with an oxide layer of 50% Ag and 50% Ge", "family": "dipole layers between amorphous silica and largely crystalline hafnia", "design": {"dopant": "Ag", "codopant": "Ge", "share": 50}, "added_cations_1e14_per_cm2": {"Ag": 3.63, "Ge": 3.63}, "method": "Learned potentials made this structure. NEP89 quenched the two films, and PET-MAD relaxed them, and then, with every mass set to 25 u, melted the middle of the stack at 5000 K, held it at 3200 K for 4.5 ps, cooled it to 1400 K in 9 ps and then to 100 K, and relaxed it. r²SCAN at 500 eV (PAW, Γ point, dipole correction) then relaxed it for up to 12 steps, towards 0.12 eV/Å. Atoms tagged 0 stayed where the potentials put them, and those tagged 2 moved as one body. The undoped stacks' and crystalline oxides' values were calculated beforehand in the DFT code, with the same PAW files. A threshold shift is the vacuum step of a blank, which is the same stack with a layer of HfO₂, less this stack's.", "check_against_measurements": "This method missed its check: for six elements, differences between mean shifts were 0.32 V off, where 0.25 was allowed and predicting no change gives 0.44. That supports a large change's direction, and not its size. The other quantities are unchecked. No measured shift was compared for Ag. No measured shift was compared for Ge.", "limits": "There is no silicon channel, gate metal or fixed charge, and the layer was put at the interface by hand. The potentials have no explicit long-range electrostatics. PET-MAD's energies favour large dipoles more than r²SCAN's do, so it probably exaggerates differences between layers. The slab's free faces can set its gap. The melt's height is fixed by an assumed volume for each oxide, which the added thickness mostly repeats.", "note": "This is one small glass. Its step scatters from glass to glass by 0.6 to 1.2 V, depending on the layer, so only the mean of many is a prediction. A state's shares are as the DFT code divides it among the atoms, and another division would give other shares.", "zero_of_the_shifts": "The blank only adds HfO₂ to HfO₂, which should shift nothing, yet its vacuum step lies 0.26 ± 0.05 V from that of the stack with no layer, for an unknown cause. So the zero of these shifts is unsure by about that much, and those from the blank were mostly more negative than the measured ones.", "threshold_shift_of_all_cells_V": {"mean": -0.768, "standard_error": 0.079, "cells": 123, "mean_from_the_stack_with_no_layer": -0.512}, "r2SCAN": {"vacuum_step_hafnia_less_silica_eV": -0.274, "slab_gap_eV": 2.747, "highest_filled_state_shares": {"O": 0.41, "Si": 0.0, "Hf": 0.03, "Ge": 0.0, "Ag": 0.56}, "lowest_empty_state_shares": {"O": 0.48, "Si": 0.02, "Hf": 0.07, "Ge": 0.06, "Ag": 0.37}, "threshold_shift_V": -1.077, "largest_force_left_eV_per_angstrom": 0.09, "dopants": {"Ag": {"effective_coordination_number": 2.91, "oxygen_bond_angstrom": 2.334, "share_of_its_oxygens_on_Si": 0.0, "share_of_its_oxygens_on_Hf": 1.0}, "Ge": {"effective_coordination_number": 3.96, "oxygen_bond_angstrom": 1.752, "share_of_its_oxygens_on_Si": 0.14, "share_of_its_oxygens_on_Hf": 0.71}}, "Si_O_Si_bridges": 47, "oxygens_on_one_Si": 2, "O_O_bonds": 0}, "structure_from_the_learned_potentials": {"cell_angstrom": [10.5, 10.5, 29.0], "elements": "O O O O Si O O Si O Si O Si O O O O O Si Si O O Si Si Si O Si O O O Si O O O Si Si O O O Si O Si O O Si O Si O O Si O O O O O Si O O O O O O Si O Si Si O O O Si O O Si O O Hf O O O O O Hf O Hf Hf O O O Hf Hf O Hf Hf O O Hf Hf O O O O O O O O O Hf O O Hf Hf O O O O O O O Hf O O O Hf Hf Hf O Hf Hf O O O Hf O O O Hf O O O Hf O Hf O Hf O O O O Ge O Ge O Ge O Ge O O Ag Ag O O Ag Ag", "tags": "111010101100111010101010011111110101000001110000000000011001110011110001112212122212112122222111111122121221212212112121112111222212211221112122111111111111111111", "positions_angstrom": [[4.217, 3.291, 11.813], [7.792, 8.379, 9.78], [9.756, 2.238, 12.184], [5.884, 2.443, 5.666], [0.565, 1.468, 11.599], [0.564, 1.267, 5.581], [7.114, 1.615, 12.174], [8.22, 1.629, 8.466], [8.377, 5.924, 9.674], [4.347, 5.513, 10.452], [4.979, 0.571, 7.432], [3.121, 4.092, 7.849], [6.608, 9.497, 11.882], [0.281, 8.964, 9.92], [1.231, 7.869, 12.131], [8.508, 2.124, 5.427], [9.13, 8.587, 12.032], [9.2, 8.319, 6.043], [1.44, 8.109, 9.172], [8.0, 7.351, 5.437], [5.739, 0.812, 10.078], [5.835, 0.018, 8.685], [7.648, 8.324, 11.392], [1.862, 1.843, 8.943], [3.276, 1.653, 5.797], [4.283, 8.012, 9.111], [8.419, 2.073, 9.981], [3.475, 4.877, 9.233], [8.475, 5.656, 14.326], [1.656, 6.388, 11.522], [8.013, 4.138, 11.628], [1.313, 6.616, 9.909], [7.012, 6.582, 7.714], [7.356, 5.43, 10.88], [3.934, 6.487, 6.336], [2.903, 8.716, 9.571], [9.583, 1.3, 7.663], [5.411, 6.386, 5.642], [4.66, 1.943, 6.616], [0.157, 7.94, 5.394], [6.974, 6.236, 6.113], [0.441, 10.429, 12.055], [3.167, 1.756, 9.939], [8.29, 2.548, 11.511], [1.915, 0.639, 7.852], [9.534, 1.0, 6.06], [1.792, 3.168, 7.981], [2.84, 7.321, 5.477], [8.152, 7.243, 8.675], [7.395, 0.229, 8.278], [2.162, 9.77, 5.591], [4.149, 7.168, 7.778], [7.429, 4.682, 5.795], [3.195, 5.057, 6.561], [1.643, 8.293, 5.974], [5.87, 4.895, 10.461], [4.792, 7.066, 10.272], [9.048, 9.944, 5.792], [7.467, 2.858, 7.708], [7.248, 6.797, 11.834], [3.159, 5.769, 11.595], [6.023, 0.517, 11.643], [4.41, 3.12, 7.705], [1.981, 0.748, 6.206], [3.475, 1.877, 11.538], [0.633, 1.718, 9.995], [5.472, 9.012, 8.851], [1.997, 1.906, 12.252], [7.337, 3.072, 6.1], [9.196, 7.953, 7.646], [1.437, 8.235, 7.571], [0.144, 8.942, 11.548], [5.272, 5.528, 13.099], [4.465, 0.875, 16.425], [2.202, 0.506, 23.178], [0.45, 6.904, 23.602], [3.982, 3.474, 19.986], [2.206, 9.752, 21.594], [5.594, 8.778, 17.593], [5.703, 9.76, 21.59], [9.201, 0.507, 23.176], [5.702, 7.233, 21.791], [9.433, 4.568, 19.43], [5.702, 0.509, 23.174], [5.733, 3.053, 17.634], [3.331, 9.174, 15.073], [5.702, 1.983, 21.784], [6.134, 2.154, 15.931], [7.453, 8.346, 22.074], [7.453, 4.464, 23.547], [5.702, 5.759, 23.179], [0.454, 3.092, 22.076], [3.954, 4.463, 23.551], [9.802, 4.203, 17.55], [5.16, 9.415, 15.728], [8.993, 4.253, 15.789], [7.298, 5.375, 16.491], [6.395, 7.78, 15.322], [2.903, 3.863, 14.188], [0.148, 9.649, 15.154], [0.452, 4.462, 23.547], [9.203, 7.228, 21.781], [0.811, 5.691, 19.565], [7.455, 6.906, 23.601], [8.385, 8.447, 17.301], [7.453, 3.096, 22.073], [2.202, 7.225, 21.788], [0.39, 3.113, 19.95], [3.951, 8.344, 22.078], [6.485, 5.948, 14.638], [7.453, 9.714, 23.549], [0.451, 9.712, 23.545], [7.612, 3.594, 19.85], [2.202, 1.975, 21.786], [2.435, 2.465, 18.027], [2.771, 5.337, 18.006], [3.95, 6.905, 23.606], [6.899, 7.042, 17.529], [9.204, 1.978, 21.786], [0.552, 8.48, 19.988], [3.787, 8.232, 19.902], [1.932, 7.293, 19.017], [3.952, 3.095, 22.076], [1.686, 9.003, 16.231], [8.541, 6.356, 18.898], [2.136, 3.958, 19.35], [2.202, 5.755, 23.179], [5.702, 4.511, 21.592], [3.952, 1.655, 23.602], [3.954, 9.713, 23.551], [5.77, 4.154, 19.276], [7.451, 1.656, 23.599], [9.2, 9.756, 21.591], [4.724, 5.689, 15.813], [5.371, 9.336, 19.509], [9.203, 4.505, 21.59], [0.452, 1.653, 23.605], [2.129, 10.354, 17.604], [9.247, 8.173, 19.013], [4.484, 0.554, 19.132], [9.202, 5.758, 23.173], [1.811, 6.108, 15.268], [0.453, 8.341, 22.073], [2.205, 4.504, 21.595], [8.075, 2.556, 15.719], [5.615, 3.292, 14.429], [5.746, 6.034, 18.791], [4.44, 4.051, 13.393], [3.035, 7.646, 17.198], [3.197, 6.054, 16.443], [4.494, 0.758, 12.212], [1.417, 4.779, 14.123], [0.214, 3.709, 14.762], [3.424, 1.07, 17.831], [0.558, 7.898, 17.634], [0.868, 5.366, 12.54], [0.32, 1.402, 14.843], [8.583, 10.214, 15.265], [6.515, 0.255, 15.151], [7.344, 8.623, 19.826], [9.486, 7.619, 14.709], [1.282, 0.446, 19.814]]}, "structure_after_r2SCAN": {"cell_angstrom": [10.5, 10.5, 29.0], "elements": "O O O O Si O O Si O Si O Si O O O O O Si Si O O Si Si Si O Si O O O Si O O O Si Si O O O Si O Si O O Si O Si O O Si O O O O O Si O O O O O O Si O Si Si O O O Si O O Si O O Hf O O O O O Hf O Hf Hf O O O Hf Hf O Hf Hf O O Hf Hf O O O O O O O O O Hf O O Hf Hf O O O O O O O Hf O O O Hf Hf Hf O Hf Hf O O O Hf O O O Hf O O O Hf O Hf O Hf O O O O Ge O Ge O Ge O Ge O O Ag Ag O O Ag Ag", "tags": "111010101100111010101010011111110101000001110000000000011001110011110001112212122212112122222111111122121221212212112121112111222212211221112122111111111111111111", "positions_angstrom": [[4.16, 3.354, 11.798], [7.769, 8.392, 9.751], [9.75, 2.273, 12.167], [5.884, 2.443, 5.666], [0.555, 1.488, 11.59], [0.564, 1.267, 5.581], [7.108, 1.648, 12.163], [8.22, 1.629, 8.466], [8.378, 5.937, 9.676], [4.316, 5.508, 10.47], [4.979, 0.571, 7.432], [3.121, 4.092, 7.849], [6.59, 9.529, 11.851], [0.262, 9.007, 9.895], [1.21, 7.902, 12.089], [8.508, 2.124, 5.427], [9.103, 8.612, 11.988], [9.2, 8.319, 6.043], [1.415, 8.129, 9.17], [8.0, 7.351, 5.437], [5.744, 0.838, 10.062], [5.835, 0.018, 8.685], [7.621, 8.349, 11.364], [1.862, 1.843, 8.943], [3.276, 1.653, 5.797], [4.261, 8.011, 9.12], [8.421, 2.079, 9.975], [3.462, 4.877, 9.23], [8.286, 5.795, 14.28], [1.579, 6.406, 11.483], [8.0, 4.16, 11.61], [1.246, 6.631, 9.868], [7.012, 6.582, 7.714], [7.334, 5.451, 10.872], [3.934, 6.487, 6.336], [2.881, 8.718, 9.574], [9.583, 1.3, 7.663], [5.411, 6.386, 5.642], [4.66, 1.943, 6.616], [0.157, 7.94, 5.394], [6.974, 6.236, 6.113], [0.411, 10.454, 12.041], [3.168, 1.768, 9.929], [8.283, 2.574, 11.5], [1.915, 0.639, 7.852], [9.534, 1.0, 6.06], [1.792, 3.168, 7.981], [2.84, 7.321, 5.477], [8.152, 7.243, 8.675], [7.395, 0.229, 8.278], [2.162, 9.77, 5.591], [4.149, 7.168, 7.778], [7.429, 4.682, 5.795], [3.195, 5.057, 6.561], [1.643, 8.293, 5.974], [5.854, 4.91, 10.438], [4.747, 7.065, 10.288], [9.048, 9.944, 5.792], [7.467, 2.858, 7.708], [7.202, 6.829, 11.8], [3.067, 5.769, 11.556], [6.013, 0.556, 11.634], [4.41, 3.12, 7.705], [1.981, 0.748, 6.206], [3.457, 1.919, 11.531], [0.629, 1.724, 9.983], [5.444, 9.021, 8.87], [1.981, 1.928, 12.235], [7.337, 3.072, 6.1], [9.196, 7.953, 7.646], [1.437, 8.235, 7.571], [0.118, 8.974, 11.526], [5.14, 5.627, 13.019], [4.272, 1.02, 16.393], [1.996, 0.666, 23.122], [0.243, 7.065, 23.546], [3.771, 3.639, 19.931], [1.999, 9.913, 21.538], [5.395, 8.929, 17.551], [5.497, 9.92, 21.534], [8.995, 0.668, 23.12], [5.496, 7.394, 21.735], [9.226, 4.742, 19.389], [5.496, 0.67, 23.119], [5.56, 3.174, 17.606], [3.111, 9.349, 15.008], [5.496, 2.144, 21.729], [5.949, 2.271, 15.908], [7.247, 8.507, 22.018], [7.247, 4.625, 23.491], [5.496, 5.92, 23.123], [0.248, 3.253, 22.02], [3.747, 4.624, 23.495], [9.601, 4.364, 17.508], [4.934, 9.56, 15.69], [8.779, 4.392, 15.766], [7.102, 5.539, 16.447], [6.159, 7.932, 15.255], [2.719, 3.95, 14.107], [-0.073, 9.768, 15.077], [0.246, 4.623, 23.492], [8.997, 7.388, 21.726], [0.604, 5.865, 19.508], [7.249, 7.067, 23.545], [8.18, 8.644, 17.25], [7.247, 3.257, 22.018], [1.996, 7.386, 21.732], [0.184, 3.28, 19.891], [3.745, 8.505, 22.022], [6.293, 6.102, 14.607], [7.246, 9.875, 23.493], [0.245, 9.872, 23.489], [7.414, 3.763, 19.798], [1.996, 2.136, 21.731], [2.252, 2.672, 17.942], [2.573, 5.521, 17.966], [3.744, 7.066, 23.55], [6.715, 7.212, 17.512], [8.997, 2.139, 21.731], [0.359, 8.654, 19.93], [3.581, 8.384, 19.834], [1.735, 7.467, 18.959], [3.746, 3.256, 22.02], [1.479, 9.193, 16.174], [8.363, 6.545, 18.837], [1.927, 4.133, 19.304], [1.996, 5.916, 23.124], [5.496, 4.672, 21.536], [3.746, 1.816, 23.546], [3.748, 9.874, 23.495], [5.566, 4.302, 19.238], [7.245, 1.817, 23.544], [8.994, 9.916, 21.535], [4.496, 5.823, 15.724], [5.155, 9.502, 19.459], [8.997, 4.666, 21.534], [0.246, 1.814, 23.55], [1.907, 10.552, 17.532], [9.051, 8.374, 18.962], [4.239, 0.703, 19.091], [8.996, 5.919, 23.118], [1.608, 6.204, 15.214], [0.247, 8.502, 22.017], [1.998, 4.665, 21.539], [7.889, 2.686, 15.698], [5.441, 3.436, 14.428], [5.553, 6.175, 18.734], [4.277, 4.175, 13.372], [2.83, 7.817, 17.113], [2.989, 6.21, 16.394], [4.487, 0.807, 12.193], [1.236, 4.866, 14.088], [0.002, 3.836, 14.728], [3.209, 1.252, 17.781], [0.366, 8.094, 17.578], [0.741, 5.406, 12.471], [0.015, 1.54, 14.864], [8.343, 10.278, 15.195], [6.296, 0.378, 15.078], [7.128, 8.771, 19.757], [9.32, 7.707, 14.742], [1.015, 0.627, 19.788]]}, "run_times": ["melt and quench of 2 cells with the learned potential PET-MAD, 64 runs (162 atoms): 2,078 to 6,622 s each on 4 vCPUs (AMD EPYC, Intel Xeon).", "r²SCAN relaxation, 127 runs (162 atoms): 109 to 910 s each on 16 vCPUs (AMD EPYC, Intel Xeon).", "HSE06 single point, 3 runs (162 atoms): 580 to 706 s each on 16 vCPUs (AMD EPYC)."]}